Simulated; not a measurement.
{"formula": "K2SiAs2", "space_group": "Ibam", "property": "electric field gradients and quadrupole couplings", "method": {"name": "r²SCAN+rVV10", "program": "dft", "known_error": "In our tests on 74 crystals, 83 quadrupole couplings of various elements lay typically 10% from the measured ones, and within 25% four times in five, though small ones can be far off."}, "notes": ["The gradients are for atoms at rest. Vzz is the tensor's principal value of largest size. A coupling is the size of eQVzz/h, for the isotope's tabulated quadrupole moment Q (Stone, IAEA, INDC(NDS)-0833, 2021).", "The remaining notes are on the crystal's structure and ground state.", "The gap in r²SCAN+rVV10 is typically 20 to 30% too narrow, by our tests."], "caution": "Some of these results are doubtful; see the notes after them.", "structure": {"cell": {"a": 6.932, "b": 13.216, "c": 6.323}, "sites": [["K", "8j", 0.1629, 0.3563, 0], ["Si", "4a", 0, 0, 0.25], ["As", "8j", 0.1688, 0.101, 0]], "relaxed_in": "r²SCAN+rVV10", "starting_structure": "a calculated one from the Materials Project"}, "values": {"sites": {"K": {"Vzz_1e21_V_per_m2": 2.01, "asymmetry": 0.59, "isotope": "39K", "quadrupole_coupling_size_MHz": 2.94, "highest_NQR_line_MHz": 1.55}, "Si": {"Vzz_1e21_V_per_m2": 0.28, "asymmetry": 0.31}, "As": {"Vzz_1e21_V_per_m2": -16.4, "asymmetry": 0.92, "Vzz_axis": "at 87° to its shortest bond (to Si)", "isotope": "75As", "quadrupole_coupling_size_MHz": 124, "highest_NQR_line_MHz": 70.0}}}, "ground_state": {"method": "r²SCAN+rVV10", "program": "dft", "energy_above_hull_meV_per_atom": 0, "magnetic_order": "none"}, "notes_on_the_results": {"notes": ["By Löwdin's projections, As's p orbital along the axis of Vzz holds 1.67 electrons, and the two across it 1.23 each on average. These counts move charge from anions to cations, so they compare only between sites with like neighbours, and to about 0.03 electron. In our tests such counts followed large changes of a gradient, but not always those of about 10%.", "Where the asymmetry is near 1, Vzz's sign and axis say little."]}, "run_times": {"this_property": ["r²SCAN+rVV10 single point with electric field gradients (10 atoms, 128 k-points): 22 s on 4 vCPUs (AMD EPYC).", "r²SCAN+rVV10 single point (10 atoms, 128 k-points): 23 s on 4 vCPUs (AMD EPYC).", "Together these used 3.0 vCPU-minutes."]}}